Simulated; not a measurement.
{"formula": "Ni3Se4", "space_group": "C2/m", "property": "surface energy and work function", "of": {"face": "(0 0 1)", "termination": "Se, with Ni at 0.24 Å beneath it as cut"}, "method": {"name": "r²SCAN on a slab", "program": "dft", "known_error": "In our r²SCAN tests on four faces of Fe and Ni, work functions were 0.25 to 1.0 eV too low, and Fe's mean surface energy matched measurement; other magnets' are untested."}, "notes": ["The slab was started in the crystal's magnetic order, and no other was tried at the face.", "The surface stress is rough: in our test on one face of a metal, it went from 0.8 to 1.9 N/m with the mesh and the thickness.", "The moments are sizes, for each element's outermost atoms, however deep those lie. Each is within a sphere whose radius is about 0.4 of its atom's shortest bond, so a change in that bond at the face changes the value by that alone.", "The cut breaks 8.9 Ni–Se (2.45 Å) bonds per nm², for the two new faces together.", "The slab is bare and stoichiometric. A learned potential (PET-OMat) chose its cut and starting positions, from which r²SCAN relaxed it. A reconstruction may have been missed, and no other thickness was tried.", "The remaining notes are on the crystal's structure and ground state.", "A real form can lie above another if it is made at high pressure or temperature. DFT can also misrank two forms, as r²SCAN puts rutile above anatase, and hcp Co above bcc.", "Without a U, r²SCAN can turn an insulating sulfide or selenide with moments into a metal, as r²SCAN did GaV₄S₈ in our tests, though most such metals had no gap in HSE06 either.", "r²SCAN can give a metal moments that are too large, or that the real one lacks, and can choose the wrong order."], "caution": "Some of these results are doubtful; see the notes after them.", "values": {"surface_energy_J_per_m2": 0.29, "work_function_eV": 5.32, "tensile_surface_stress_averaged_over_directions_N_per_m": 2.0, "outer_atoms_move_out_from_slab_middle_A": {"Se": 0.04}, "moment_within_spheres_of_topmost_atoms_μB": {"Ni": 0.1}, "their_moment_within_spheres_in_the_crystal_μB": {"Ni": 0.7}}, "structure": {"cell": {"a": 12.334, "b": 3.637, "c": 6.22, "beta": 121.59}, "sites": [["Ni", "2a", 0, 0, 0], ["Ni", "4i", 0.2598, 0, 0.2464], ["Se", "4i", 0.1218, 0, 0.7851], ["Se", "4i", 0.3663, 0, 0.7075]], "relaxed_in": "r²SCAN", "starting_structure": "a measured one from the Crystallography Open Database", "slab": {"atoms": 14, "thickness_A": 10.6, "surface_cell": {"a": 3.64, "b": 6.43, "gamma": 73.6}}}, "ground_state": {"method": "r²SCAN", "program": "dft", "energy_above_hull_meV_per_atom": 40, "magnetic_order": "ferrimagnetic"}, "notes_on_the_results": {"notes": ["The atoms of so soft a crystal can stay where the learned potential left them, with forces under the limit, so the outer atoms' moves are unsure.", "The remaining notes are on the crystal's structure and ground state.", "The crystal lies 40 meV per atom above another structure of this formula, one from the Materials Project in space group Fd-3m."]}, "run_times": {"this_property": ["The learned potential PET-OMat, first guess at the structure, which DFT may not use (7 atoms): 10 s on 4 vCPUs (AMD EPYC).", "The learned potential PET-OMat, screening and relaxations of candidate slabs, 3 runs (at most 96 atoms): from 56 s (1 face) to 2.4 min (15 faces) on 16 vCPUs, summing to 4.4 min.", "r²SCAN relaxation in a fixed cell, 6 runs (spin-polarised, cell with vacuum): from 38 s (14 atoms, 60 k-points, 4 steps) to 2.6 min (28 atoms, 30 k-points, 5 steps) on 16 vCPUs (AMD EPYC), summing to 8.5 min.", "r²SCAN single point, 8 runs (spin-polarised): from 32 s (14 atoms, 135 k-points, cell with vacuum) to 2.5 min (28 atoms, 75 k-points, cell with vacuum) on 16 vCPUs (AMD EPYC), summing to 10 min.", "Together these used 6.2 vCPU-hours.", "These runs were for 4 cuts of its faces together."]}}